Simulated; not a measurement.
{"formula": "Ba3MoO6", "space_group": "C2/m", "property": "point defect", "of": {"defect": "O vacancy", "site_is_one_of": [["O", "4i", 0.2956, 0, 0.1995], ["O", "8j", 0.0588, 0.277, 0.3523]]}, "method": {"name": "DD-RSH-CAM supercell at one k-point, with the atoms held where r²SCAN left them after a search in PBEsol, and corrected for its size", "program": "VASP 6.6.1, with our DFT code for the band gap and the permittivities, and pydefect 0.10.1 for the correction", "known_error": "Seven anion vacancies' levels were 0.2 eV from measured ones on average."}, "notes": ["Charges from +2 to 0 were calculated, in a supercell of 60 atoms whose images lie 10.5 Å apart. There, at one mean-value k-point, away from Γ, VASP relaxed five defect structures with PBEsol, and then, with r²SCAN, the best at each charge that the defect held. A relaxation stops, often at its first step in the second functional, once it is predicted to gain under 4 meV more in the first or 8 meV in the second, and that gain is counted. One that runs out of steps may have up to 50 meV left. The size correction (after Kumagai and Oba) uses a static permittivity of 21 to 53 by axis.", "VASP then ran DD-RSH-CAM on three of the defect's structures and on the perfect cell, with the atoms held. Those are the states that were stable in r²SCAN or might become so, and the hybrid hasn't tested any other charge. The valence-band top is the perfect cell's highest level, moved by r²SCAN's step from its k-point to the true top, and the gap of 4.5 eV is DD-RSH-CAM's by our DFT code. DD-RSH-CAM's share of exact exchange falls from 100% at short range to 22% at long range, which is the inverse of the crystal's electronic permittivity, and is half way between at 0.4 Å. Where a band edge is made of d levels whose shell isn't full, DD-RSH-CAM's gap can be far too wide: by 1 to 3 eV in the monoxides from MnO to NiO (Liu et al., 2020, J. Phys.: Condens. Matter 32, 015502). In our tests it is 0.7 eV too wide in TiO₂, whose shell is empty, and in LiCoO₂, whose cobalt has no moment, it is 6.5 eV where HSE06 gives 4.2.", "The remaining notes are on the crystal's structure and ground state.", "The gap in r²SCAN is typically 20 to 30% too narrow, by our tests."], "caution": "Some of these results are doubtful; see the notes after them.", "values": {"host_band_gap_eV": 4.45, "stable_charges": [2, 1, 0], "further_charges_may_be_stable": true, "transition_levels": [{"charges": "+2/+1", "above_valence_band_eV": 3.51, "below_conduction_band_eV": 0.94}, {"charges": "+1/0", "above_valence_band_eV": null, "below_conduction_band_eV": null}]}, "structure": {"cell": {"a": 10.503, "b": 6.09, "c": 6.315, "beta": 123.38}, "sites": [["Ba", "2a", 0, 0, 0], ["Ba", "4i", 0.243, 0, 0.7273], ["Mo", "2d", 0, 0.5, 0.5], ["O", "4i", 0.2956, 0, 0.1995], ["O", "8j", 0.0588, 0.277, 0.3523]], "relaxed_in": "r²SCAN", "starting_structure": "a calculated one from the Alexandria database"}, "ground_state": {"method": "r²SCAN", "program": "our DFT code", "energy_above_hull_meV_per_atom": 26, "magnetic_order": "none"}, "notes_on_the_results": {"notes": ["The perfect crystal gains by a distortion that a defect or a carrier set off in another calculation, so it is probably unstable at 0 K, and these numbers are for the undistorted form.", "As the Fermi level rises through the gap, the defect's charge goes from +2 to +1, then 0. (+2/+1) lies 3.51 eV above the valence-band top and 0.94 eV below the conduction-band bottom. (+1/0) isn't settled: at a charge of 0, a further electron may well be held like the one before it, but this method can't show by how much. It isn't known whether the defect can turn negative.", "Counting from the valence-band top, the study from r²SCAN's energies, in HSE06's gap of 3.3 eV, has (+2/+1) at 3.08 eV; (+1/0) not settled. That puts (+2/+1) 0.23 eV below HSE06's conduction-band bottom.", "At a charge of +2, its nearest Mo (at first 1.93 Å away) moves about 0.2 Å outwards. At a charge of +1, with one unpaired electron and 87% of the atoms' spin on one Mo, its nearest Mo (at first 1.93 Å away) moves about 0.25 Å outwards.", "In DD-RSH-CAM some of the charge is in a band at a charge of 0, so that state is left out.", "At a charge of +1, DD-RSH-CAM leaves a force of 0.8 eV/Å, net of any in the perfect cell, on an atom, so that state might gain up to some tenths of an eV by relaxing.", "It didn't settle on every site, so a lower one may have been missed. Not every starting structure settled in the search for a distortion that traps an electron at a charge of +2, so a lower state at a charge of +1 may have been missed.", "These further numbers aren't settled. A state at a charge of 0 isn't counted, since some of the charge is in a band. If it is counted, then by DD-RSH-CAM's own states, at +2, +1 and 0, (+1/0) lies 0.99 eV inside the conduction band. The energy of so spread an electron depends on the cell. At its one k-point, the perfect crystal's lowest empty level lies 0.38 eV above the conduction-band bottom, and the electron gains up to 0.40 eV by exchange with itself.", "Another form of this crystal is 3 meV per atom lower, so this one may be unstable to a distortion that this supercell can't hold."]}, "run_times": {"this_property": ["Our DFT code, r²SCAN DFPT permittivity and Born charges with their ground state (10 atoms, 96 k-points, further k-points of its own for the field's response): 12 s on 16 vCPUs (AMD EPYC).", "Our DFT code, RPA@r²SCAN dielectric matrix at one q-point with its ground state (10 atoms, 4 k-points, 704 empty bands, 150 eV screening cutoff): 12 s on 16 vCPUs (AMD EPYC).", "Our DFT code, DD-RSH-CAM single point (10 atoms, 60 k-points): 44 s on 16 vCPUs (AMD EPYC).", "Our DFT code, DD-RSH-CAM's screened stand-in single point with band energies (10 atoms, 60 k-points, bands at 5 k-points): 85 s on 16 vCPUs (AMD EPYC).", "Our DFT code, r²SCAN single point (10 atoms, 60 k-points): 10 s on 4 vCPUs (AMD EPYC).", "Our DFT code, HSE06 single point with band energies (10 atoms, 60 k-points, bands at 5 k-points): 99 s on 16 vCPUs (AMD EPYC).", "Our DFT code, r²SCAN single point with band energies (10 atoms, 5×5×5 k-mesh, bands at 4 k-points): 10 s on 4 vCPUs (AMD EPYC).", "Our DFT code, r²SCAN DFPT Γ-point phonons, permittivity and Born charges with their ground state (10 atoms, 96 k-points, further k-points of its own for the field's response): 31 s on 16 vCPUs (AMD EPYC).", "pydefect, finite-size charge corrections, 12 runs: 2 to 5 s each on 4 vCPUs (AMD EPYC), summing to 35 s.", "Its runs, timed or not, include those on the perfect crystal, and the semilocal search for the defect's structures."]}}